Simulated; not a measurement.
{"formula": "Sn3(P2O7)2", "space_group": "P2_1/c", "property": "electric field gradients and quadrupole couplings", "method": {"name": "r²SCAN", "program": "dft", "known_error": "In our tests on 74 crystals, 83 quadrupole couplings of various elements lay typically 10% from the measured ones, and within 25% four times in five, though small ones can be far off."}, "notes": ["The gradients are for atoms at rest. Vzz is the tensor's principal value of largest size. A coupling is the size of eQVzz/h, for the isotope's tabulated quadrupole moment Q (Stone, IAEA, INDC(NDS)-0833, 2021). A site's number counts its element's sites in the structure's order.", "Spin–orbit coupling is left out, which can move the gradients at and beside Sn. In our tests it moved some heavy elements' by next to nothing, and Bi's in Bi₂Se₃ by over half.", "The remaining notes are on the crystal's structure and ground state.", "The gap in r²SCAN is typically 20 to 30% too narrow, by our tests."], "caution": "Some of these results are doubtful; see the notes after them.", "structure": {"cell": {"a": 9.184, "b": 8.866, "c": 7.805, "beta": 106.97}, "sites": [["Sn", "2a", 0, 0, 0], ["Sn", "4e", 0.3034, 0.0704, 0.7062], ["P", "4e", 0.1385, 0.6836, 0.8716], ["P", "4e", 0.3341, 0.4701, 0.7855], ["O", "4e", -0.0038, 0.1385, 0.7895], ["O", "4e", 0.1369, 0.6469, 0.4034], ["O", "4e", 0.1489, 0.5944, 1.039], ["O", "4e", 0.1939, 0.0989, 0.1462], ["O", "4e", 0.289, 0.6445, 0.8127], ["O", "4e", 0.3619, 0.1116, 0.4621], ["O", "4e", 0.5318, -0.0291, 0.7878]], "relaxed_in": "r²SCAN", "starting_structure": "a calculated one from the Materials Project"}, "values": {"sites": {"Sn1": {"Vzz_1e21_V_per_m2": -8.56, "asymmetry": 0.84}, "Sn2": {"Vzz_1e21_V_per_m2": -21.4, "asymmetry": 0.6}, "P1": {"Vzz_1e21_V_per_m2": 5.18, "asymmetry": 0.37}, "P2": {"Vzz_1e21_V_per_m2": 5.72, "asymmetry": 0.56}, "O1": {"Vzz_1e21_V_per_m2": 11.1, "asymmetry": 0.47, "Vzz_axis": "at 20° to its shortest bond (to P)", "isotope": "17O", "quadrupole_coupling_size_MHz": 6.85, "highest_NQR_line_MHz": 1.97}, "O2": {"Vzz_1e21_V_per_m2": 11.2, "asymmetry": 0.64, "Vzz_axis": "at 18° to its shortest bond (to P)", "isotope": "17O", "quadrupole_coupling_size_MHz": 6.9, "highest_NQR_line_MHz": 1.94}, "O3": {"Vzz_1e21_V_per_m2": 9.71, "asymmetry": 0.24, "Vzz_axis": "at 14° to its shortest bond (to P)", "isotope": "17O", "quadrupole_coupling_size_MHz": 6.01, "highest_NQR_line_MHz": 1.78}, "O4": {"Vzz_1e21_V_per_m2": 11.1, "asymmetry": 0.6, "Vzz_axis": "at 18° to its shortest bond (to P)", "isotope": "17O", "quadrupole_coupling_size_MHz": 6.85, "highest_NQR_line_MHz": 1.94}, "O5": {"Vzz_1e21_V_per_m2": 12.9, "asymmetry": 0.66, "Vzz_axis": "at 31° to its shortest bond (to P)", "isotope": "17O", "quadrupole_coupling_size_MHz": 7.97, "highest_NQR_line_MHz": 2.23}, "O6": {"Vzz_1e21_V_per_m2": 9.89, "asymmetry": 0.34, "Vzz_axis": "towards a neighbouring P", "isotope": "17O", "quadrupole_coupling_size_MHz": 6.12, "highest_NQR_line_MHz": 1.8}, "O7": {"Vzz_1e21_V_per_m2": 9.53, "asymmetry": 0.22, "Vzz_axis": "towards a neighbouring P", "isotope": "17O", "quadrupole_coupling_size_MHz": 5.9, "highest_NQR_line_MHz": 1.75}}}, "ground_state": {"method": "r²SCAN", "program": "dft", "energy_above_hull_meV_per_atom": 34, "magnetic_order": "none"}, "notes_on_the_results": {"notes": ["By Löwdin's projections, O2's p orbital along the axis of Vzz holds 1.51 electrons, and the two across it 1.79 each on average; O4's p orbital along the axis of Vzz holds 1.51 electrons, and the two across it 1.79 each on average; O5's p orbital along the axis of Vzz holds 1.47 electrons, and the two across it 1.79 each on average. These counts move charge from anions to cations, so they compare only between sites with like neighbours, and to about 0.03 electron. In our tests such counts followed large changes of a gradient, but not always those of about 10%.", "Where the asymmetry is near 1, Vzz's sign and axis say little.", "The remaining notes are on the crystal's structure and ground state.", "The crystal's relaxation moved far from the starting structure."]}, "run_times": {"this_property": ["r²SCAN single point with electric field gradients (42 atoms, 72 k-points): 31 s on 16 vCPUs (Intel Xeon).", "r²SCAN single point (42 atoms, 72 k-points): 46 s on 16 vCPUs (Intel Xeon).", "Together these used 21 vCPU-minutes."]}}